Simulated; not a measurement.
{"formula": "Rb3NaCu2Cl8", "space_group": "C2/m", "property": "relaxed structure and formation energy", "method": {"name": "r²SCAN+rVV10", "program": "dft"}, "notes": ["A learned potential took the relaxation's first steps, and DFT finished it. No distortion of lower symmetry was looked for, except any that an order of spins or orbitals brings, so the crystal may be unstable against one.", "The hull is built from a list of measured and predicted phases of these elements, in the same method. Most of those were relaxed by a learned potential and then loosely by DFT, which in a few left the potential's cell as it was.", "In our tests the cohesive energies of 22 transition metals missed by 0.4 eV per atom on average, and a compound carries its elements' errors in proportion.", "A label such as Rb1 counts that element's sites, in the structure's order.", "The formation energy is relative to bcc Rb, bcc Na, fcc Cu and Cl₂ molecules.", "Our list of phases has no other structure of this formula, so none was compared.", "Its gap is called direct or indirect in the zone of the magnetic cell, which is twice as large as the crystal's primitive cell and folds its bands.", "Without a U, the gap in r²SCAN+rVV10 of a compound with moments on an open d shell can be several times too narrow.", "r²SCAN+rVV10 can choose the wrong magnetic order, or give one to a crystal that really has none."], "caution": "Some of these results are doubtful; see the notes after them.", "structure": {"cell": {"a": 12.068, "b": 7.181, "c": 9.054, "beta": 94.72}, "sites": [["Rb", "2a", 0, 0, 0], ["Rb", "4i", 0.3464, 0, 0.6245], ["Na", "2c", 0, 0, 0.5], ["Cu", "4i", 0.3194, 0, 0.2016], ["Cl", "4i", 0.1684, 0, 0.324], ["Cl", "4i", 0.351, 0, 0.9701], ["Cl", "8j", 0.0946, 0.2415, 0.6988]], "relaxed_in": "r²SCAN+rVV10", "before_relaxation": {"source": "a calculated one from the Alexandria database", "space_group": "P-3m1", "cell": {"a": 7.209, "c": 9.39}, "sites": [["Rb", "1a", 0, 0, 0], ["Rb", "2d", "1/3", "2/3", 0.3729], ["Na", "1b", 0, 0, 0.5], ["Cu", "2d", "1/3", "2/3", 0.7968], ["Cl", "2d", "1/3", "2/3", 0.0306], ["Cl", "6i", 0.1696, 0.8304, 0.6878]]}}, "values": {"formation_energy_eV_per_atom": -1.597, "energy_above_hull_meV_per_atom": 74, "cohesive_energy_eV_per_atom": 3.2, "band_gap_eV": 0.42, "gap_is_direct": true, "least_direct_gap_eV": 0.42, "density_g_per_cm3": 2.93, "volume_Å3_per_atom": 27.93, "magnetic_order": "antiferromagnetic", "kind_of_order_is_decided_in_this_method": true, "net_moment_μB_per_formula_unit": 0.0, "dimensions_of_bonding": 3, "is_polar": false, "nearest_neighbours_Å": {"Cu–Cl": 2.16, "Na–Cl": 2.68, "Rb–Cl": 3.13}, "neighbours": {"Rb1": "10 Cl (2 at 3.43, 4 at 3.50 and 4 at 4.01 Å) [2 more Cl at 4.27 Å]", "Rb2": "10 Cl at 3.13 to 3.63 Å", "Na": "6 Cl (2 at 2.68 and 4 at 2.69 Å) [NaCl₆ octahedron, angles 80 to 100°]", "Cu": "4 Cl (1 at 2.16, 1 at 2.21 and 2 at 2.28 Å) [CuCl₄ tetrahedron, angles 100 to 135°]", "Cl1 and Cl3": "1 Cu at 2.21 to 2.28 Å, 1 Na at 2.68 to 2.69 Å and 4 Rb at 3.32 to 3.63 Å", "Cl2": "1 Cu at 2.16 Å and 3 Rb (1 at 3.13 and 2 at 4.01 Å)"}, "shortest_distances_of_other_pairs_Å": {"Rb–Cu": 3.82}, "lowest_mixture_of_other_formulas": [{"formula": "Rb2CuCl4", "space_group": "Cmce", "share_of_atoms": 0.5, "formation_energy_eV_per_atom": -1.693, "structure_is_from": "the Materials Project"}, {"formula": "RbCuCl3", "space_group": "I4/mcm", "share_of_atoms": 0.357, "formation_energy_eV_per_atom": -1.451, "structure_is_from": "the Materials Project"}, {"formula": "NaCl", "space_group": "Fm-3m", "share_of_atoms": 0.143, "formation_energy_eV_per_atom": -2.147, "structure_is_from": "the Materials Project"}], "energy_above_that_mixture_meV_per_atom": 74}, "notes_on_the_results": {"notes": ["The crystal's relaxation began in space group P-3m1 with 14 atoms in the primitive cell, and didn't keep that symmetry.", "Through its 6 Cl, Na shares corners with 6 Cu. Through its 4 Cl, Cu shares corners with 3 Na. That count leaves out Rb.", "Against the structure on which the magnetic orders were first compared, the lowest one's relaxation strains the crystal by up to 5.0% and shifts atoms by up to 0.23 Å."], "on_the_method": {"known_error": "On compounds with a large volume per atom in our tests, it missed measured formation enthalpies by 0.06 eV per atom and volumes by 1.7% on average. Its competing phases and elements may have used any of our builds. Put on one zero, their energies agreed within 0.13 meV per atom in nine of ten, but about one magnetic run in fifty ended in another state."}}, "run_times": {"relaxation_and_ground_state": ["The learned potential PET-MAD, first guess at the structure, which DFT may not use (14 atoms): 13 s on 4 vCPUs (Intel Xeon).", "r²SCAN+rVV10 single point, 2 runs (14 atoms): 22 s (100 k-points, light settings) and 25 s (36 k-points, spin-polarised) on 4 vCPUs (Intel Xeon).", "r²SCAN+rVV10 single point, 23 runs (spin-polarised): from 5 s (14 atoms, 100 k-points, light settings) to 1.7 min (28 atoms, 72 k-points) on 16 vCPUs, summing to 10 min.", "r²SCAN+rVV10 relaxation, 4 runs (spin-polarised): from 20 s (14 atoms, 108 k-points, 5 steps) to 2.8 min (28 atoms, 48 k-points, 10 steps) on 16 vCPUs, summing to 6.7 min.", "r²SCAN+rVV10 single point with band energies, 2 runs (28 atoms, 72 k-points, spin-polarised): 2.0 min (bands at 85 k-points) and 2.1 min (bands at 37 k-points) on 16 vCPUs (Intel Xeon).", "Together these used 5.7 vCPU-hours."]}}